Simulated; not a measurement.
{"series": "added I (1 for each (1×1) cell), on bare (100) faces of the class: group IV", "what_changes": "the material, and with it the slab's cell and thickness", "about": "These values are gathered from the members' own records, and the series may have further members that aren't given here. A pair of members is compared in the methods that have both. The methods disagree on it if two put it in opposite orders, each by more than any stated margin, and it's otherwise too close to tell if one is within that margin. Signs are counted likewise. A percentage is null where the mean size is within the margin. Agreement between methods doesn't show that they're right.", "quantities": [{"quantity": "the mean energy of 1/2 I₂(g) → I(surface), in eV", "methods_and_checks": ["r²SCAN+rVV10, on the lowest structures that a search on learned potentials and DFT's relaxations found. A mean or a change counts from the starting surface. RPBE, rev-vdW-DF2 and HSE06 are single points on the r²SCAN+rVV10 structures and lattice, and of those only rev-vdW-DF2 has dispersion. The cell keeps the untreated lattice, so a modified layer can be strained. Energies have no zero-point, thermal or spin–orbit terms, and none is a barrier. Against measurements, r²SCAN+rVV10 overbound atoms on metals by a mean 12% of their bonds (28% for halogens), where RPBE erred by 5%, and its shifts of levels were off by 38%. Both missed our marks. No binding energy was checked on a semiconductor."], "members": [{"member": "bare Ge(100), with buckled dimers (p(2×2)), at 6.3 per nm²", "note": "The added atoms lie on the surface, and break none of its back bonds.", "r²SCAN+rVV10": -1.6, "RPBE": -0.96, "rev-vdW-DF2": -1.37, "HSE06": -1.33}, {"member": "bare Si(100), with buckled dimers (p(2×2)), at 6.8 per nm²", "note": "The added atoms lie on the surface, and break none of its back bonds.", "r²SCAN+rVV10": -1.93, "RPBE": -1.29, "rev-vdW-DF2": -1.75, "HSE06": -1.67}], "agreement": {"margin": 0.03, "all methods": {"on_each_member's_sign": {"agree": 2, "disagree": 0}, "on_each_pair's_order": {"agree": 1, "disagree": 0}}, "RPBE against r²SCAN+rVV10": {"on_each_member's_sign": {"agree": 2, "disagree": 0}, "on_each_pair's_order": {"agree": 1, "disagree": 0}, "mean_difference": 0.64, "mean_absolute_difference_as_percent_of_the_mean_size": 36.3, "mean_absolute_difference_in_changes_between_members_as_percent_of_their_mean_size": 0.0}, "rev-vdW-DF2 against r²SCAN+rVV10": {"on_each_member's_sign": {"agree": 2, "disagree": 0}, "on_each_pair's_order": {"agree": 1, "disagree": 0}, "mean_difference": 0.205, "mean_absolute_difference_as_percent_of_the_mean_size": 11.6, "mean_absolute_difference_in_changes_between_members_as_percent_of_their_mean_size": 15.2}, "HSE06 against r²SCAN+rVV10": {"on_each_member's_sign": {"agree": 2, "disagree": 0}, "on_each_pair's_order": {"agree": 1, "disagree": 0}, "mean_difference": 0.265, "mean_absolute_difference_as_percent_of_the_mean_size": 15.0, "mean_absolute_difference_in_changes_between_members_as_percent_of_their_mean_size": 3.0}}}, {"quantity": "the rise of the vacuum level over the slab's inside, in eV", "methods_and_checks": ["r²SCAN+rVV10, on the lowest structures that a search on learned potentials and DFT's relaxations found. A mean or a change counts from the starting surface. RPBE, rev-vdW-DF2 and HSE06 are single points on the r²SCAN+rVV10 structures and lattice, and of those only rev-vdW-DF2 has dispersion. The cell keeps the untreated lattice, so a modified layer can be strained. Energies have no zero-point, thermal or spin–orbit terms, and none is a barrier. Against measurements, r²SCAN+rVV10 overbound atoms on metals by a mean 12% of their bonds (28% for halogens), where RPBE erred by 5%, and its shifts of levels were off by 38%. Both missed our marks. No binding energy was checked on a semiconductor."], "members": [{"member": "bare Ge(100), with buckled dimers (p(2×2)), at 6.3 per nm²", "r²SCAN+rVV10": 0.63, "RPBE": 0.65, "rev-vdW-DF2": 0.66, "HSE06": 0.74}, {"member": "bare Si(100), with buckled dimers (p(2×2)), at 6.8 per nm²", "r²SCAN+rVV10": 0.09, "RPBE": 0.07, "rev-vdW-DF2": 0.11, "HSE06": 0.17}], "agreement": {"margin": 0.03, "all methods": {"on_each_member's_sign": {"agree": 2, "disagree": 0}, "on_each_pair's_order": {"agree": 1, "disagree": 0}}, "RPBE against r²SCAN+rVV10": {"on_each_member's_sign": {"agree": 2, "disagree": 0}, "on_each_pair's_order": {"agree": 1, "disagree": 0}, "mean_difference": 0.0, "mean_absolute_difference_as_percent_of_the_mean_size": 5.6, "mean_absolute_difference_in_changes_between_members_as_percent_of_their_mean_size": 7.4}, "rev-vdW-DF2 against r²SCAN+rVV10": {"on_each_member's_sign": {"agree": 2, "disagree": 0}, "on_each_pair's_order": {"agree": 1, "disagree": 0}, "mean_difference": 0.025, "mean_absolute_difference_as_percent_of_the_mean_size": 6.9, "mean_absolute_difference_in_changes_between_members_as_percent_of_their_mean_size": 1.9}, "HSE06 against r²SCAN+rVV10": {"on_each_member's_sign": {"agree": 2, "disagree": 0}, "on_each_pair's_order": {"agree": 1, "disagree": 0}, "mean_difference": 0.095, "mean_absolute_difference_as_percent_of_the_mean_size": 26.4, "mean_absolute_difference_in_changes_between_members_as_percent_of_their_mean_size": 5.6}}}]}